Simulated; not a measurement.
{"property": "local vibrational modes of a defect", "host": "germanium", "formula": "Ge", "defect": "N on a site of Ge", "symbol": "N_Ge", "charge": "0", "space_group_of_the_host": "Fd-3m", "series": ["Local modes of an atom on a site of Ge in germanium", "Local modes of N_Ge in germanium, by charge", "Local modes of N_Ge(0) across hosts"], "method": "Every value is calculated by DFT, and not measured, in the plane-wave PAW program VASP 6.6.1, and is in the meta-GGA r²SCAN unless it's under another method's name. The cell has 64 sites, on the measured lattice (at 298 K, doi:10.1107/S0021889875010965), with a shifted 2×2×2 k-mesh, a cutoff of 500 eV and the PAW files Ge_d and N_GW_new. Each run began with a rough one in PBEsol. The form and spin that it starts from were the lowest at this charge in HSE06, in a search of many sites, shapes and spins in our DFT code, on an earlier build, in which this charge is stable for some Fermi levels. That leaves out states whose carrier spreads into the host's bands. Such a search misses a lower form in about 4% of cases. r²SCAN relaxed that start, and moved the light atom (N#1) by ±0.02 Å along three axes. The other force constants began as the perfect supercell's in r²SCAN, with guessed springs for new bonds. Those that a local mode needs were then calculated, by further moves along it, until at least 95% of it lay along calculated moves. That analysis is by our own code. To compare methods, the GGAs PBEsol and RPBE were each set to relax the defect in that cell, and to move it there along the highest of those modes, up to three (only the highest of a degenerate set), allowing for a small change in their shape. All keep that one lattice. Each method's own would change its values. There is no dispersion term, spin–orbit coupling, temperature or zero-point expansion of the lattice.", "lab_check": "For modes of heavier atoms, r²SCAN passed a check against 45 measured lines in semiconductors, with none in an oxide. It found no mode for one. Its harmonic values of the rest were 2.0% off on average and 9% at worst, and its changes between defects in one host were 8% off, with the right sign in 269 of the 270 that were over 3%. HSE06 was about 2% off, and PBEsol and RPBE 3 to 4% too low. Over both H and heavier atoms, 45 isotope shifts were 4.6% off. Most of the measured lines were read in abstracts, reviews and tables, and no mode in a gap of the host's bands was among them.", "known_error": "No larger cell was tried in this host. In silicon, a cell of this size with this k-mesh mostly gave wavenumbers up to 3% lower than one of 216 sites, and another structure for H beside Pt or Ag. Harder PAW files at 950 eV changed 115 defects' modes by 0.5% on average and 7% at most. Moving every atom changed three defects' by at most 0.2%. A mode near a band's edge can count as local in one cell and not in another, and one can be missed if it's weakly localised, above all in a gap, or if it lies mostly on a displaced neighbour. Under 1,000 cm⁻¹ HSE06's values, which come from its forces, are now and then rough. ", "definitions": "A local mode here lies outside the perfect crystal's phonon bands (over 1% above their top, or in a gap and 2.5% clear of them), and has at least 30% of its kinetic energy on the light atoms and their neighbours. The defect's other atoms may have modes of their own, which are given apart, and only where they were calculated and lie over 2% above the bands. The point group is that of the atoms within about 3 Å of the defect, to 0.05 Å. Modes that it makes degenerate are given as one, at their mean, since the cell's shape and its k-points can split them, and can lower the point group too. Wavenumbers are harmonic unless they're called anharmonic, and are for each element's commonest isotope. Whether a mode shows in infrared absorption or Raman scattering isn't calculated. A light atom's force constants and own wavenumbers are with every other atom held, along its three principal axes, and aren't lines of a spectrum. Its quartiles are those of the wavenumbers among which its kinetic energy along that axis is shared once all atoms move. Inside the host's bands these are rough, since they rest mostly on the perfect crystal's force constants, and are no sharp lines. A small v is a vacancy.", "notes": ["In the search this charge was stable over less than 0.15 eV of Fermi levels in HSE06, so it may not occur in equilibrium.", "A light atom's bond is 1.3% off that of the search, whose cell had 216 sites, so this cell may be too small for it.", "In a cell of 64 sites with one k-point the highest compared wavenumber moved by +7%, so the methods aren't compared there, and HSE06 wasn't run.", "Its values may then still depend on the cell's size and the k-points."], "structure_in_r²SCAN": {"shape": "One N lies on a 4-fold site of Ge, with 4 Ge at 2.14 Å.", "point_group": "Td", "atoms_Å": {"N#1": "0.000 0.000 0.000", "Ge#2": "-1.234 -1.234 1.234", "Ge#3": "1.235 -1.236 -1.236", "Ge#4": "1.235 1.235 1.236", "Ge#5": "-1.236 1.235 -1.236"}, "largest_force_left_eV/Å": 0.009}, "electrons_in_r²SCAN": {"net_spin_μB": 1, "moments_in_the_atoms'_spheres_μB": {"N#1": 0.06}, "least_gap_within_one_spin_at_the_k_point_eV": 0.46, "energies_of_other_net_spins_above_it_unrelaxed_eV": {"3 μB": 1.12}}, "top_of_the_host's_phonon_bands_in_r²SCAN": "297 cm⁻¹, from the force constants of a perfect cell of 216 sites.", "local_modes": [{"r²SCAN_wavenumber_cm⁻¹": 359, "degeneracy": 3, "split_in_this_cell_into_cm⁻¹": [359, 359, 358], "lies": "21% above the host's phonon bands", "shares_of_its_kinetic_energy": {"N#1": 0.86, "Ge#2": 0.03, "Ge#3": 0.03, "Ge#4": 0.03, "Ge#5": 0.03}, "isotopes_in_r²SCAN": [{"change": "¹⁵N in place of ¹⁴N at N#1", "wavenumber_cm⁻¹": 348, "shift_cm⁻¹": -10.3}], "by_method_cm⁻¹": {"r²SCAN": 359, "PBEsol": 363, "RPBE": 368}, "methods'_range_as_%_of_their_mean": 2.4}], "light_atoms_in_r²SCAN": [{"atom": "N#1", "neighbours_Å": {"Ge#2": 2.138, "Ge#4": 2.14, "Ge#3": 2.14, "Ge#5": 2.14}, "principal_axes": [{"axis": "-0.46 -0.60 0.65", "force_constant_eV/Å²": 6.03, "own_wavenumber_cm⁻¹": 342, "quartiles_cm⁻¹": [360, 360, 360]}, {"axis": "-0.87 0.47 -0.18", "force_constant_eV/Å²": 6.0, "own_wavenumber_cm⁻¹": 341, "quartiles_cm⁻¹": [360, 360, 360]}, {"axis": "0.19 0.65 0.74", "force_constant_eV/Å²": 5.97, "own_wavenumber_cm⁻¹": 340, "quartiles_cm⁻¹": [360, 360, 360]}]}], "bonds_by_method_Å": {"mean from N#1 to Ge#2, Ge#4, Ge#3 and Ge#5": {"r²SCAN": 2.139, "PBEsol": 2.125, "RPBE": 2.134}}, "host_crystal": {"primitive_cell_Å": ["0.0000 2.8289 -2.8289", "-2.8285 -2.8288 0.0000", "0.0000 2.8289 2.8289"], "supercell_matrices": {"64 sites": [[2, 4, 2], [2, 0, 2], [2, 0, -2]]}}, "run_times": ["r²SCAN relaxation, force constants and local modes, in VASP, in the small cell, on a 2×2×2 k-mesh (64 atoms): 8,448 s on 32 vCPUs (AMD EPYC).", "r²SCAN relaxation and displacements, in VASP, in the small cell (64 atoms): 6,025 s on 32 vCPUs (AMD EPYC).", "PBEsol relaxation and displacements, in VASP, in the small cell, on a 2×2×2 k-mesh (64 atoms): 2,376 s on 32 vCPUs (AMD EPYC).", "RPBE relaxation and displacements, in VASP, in the small cell, on a 2×2×2 k-mesh (64 atoms): 1,353 s on 32 vCPUs (Intel Xeon).", "r²SCAN single point at another spin, in VASP, in the small cell, on a 2×2×2 k-mesh (64 atoms): 617 s on 32 vCPUs (AMD EPYC)."]}